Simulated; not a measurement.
{"formula": "Rb3AuGe4", "space_group": "Pmmn", "property": "point defect", "of": {"defect": "Sb on Ge's site", "site": ["Ge", "4f", 0.5543, 0.25, 0.5576]}, "method": {"name": "DD-RSH-CAM supercell at one k-point, with the atoms held where r²SCAN left them after a search in PBEsol, and corrected for its size", "program": "VASP 6.6.1, with our DFT code for the band gap and the permittivities, and pydefect 0.10.1 for the correction", "known_error": "Seventeen donors' levels were 0.19 eV from measured ones on average, but the six deeper than 0.1 eV were 0.4 off and the worst 1.7."}, "notes": ["Charges from +1 to −1 were calculated, in a supercell of 64 atoms whose images lie 13.9 Å apart. There, at one mean-value k-point, away from Γ, VASP relaxed eleven defect structures with PBEsol, and then, with r²SCAN, the best at each charge that the defect held. A relaxation stops, often at its first step in the second functional, once it is predicted to gain under 4 meV more in the first or 8 meV in the second, and that gain is counted. One that runs out of steps may have up to 50 meV left. The size correction (after Kumagai and Oba) uses a static permittivity of 9.1 to 16.0 by axis. Of two sites it is on the one that is lowest at a charge of +1, by 0.02 eV in PBEsol. Its other charges were started only there, and on another site its levels may differ.", "Only the nearest neighbours are listed, so longer bonds may be left out.", "The remaining notes are on the crystal's structure and ground state.", "In an intermetallic compound, boride, carbide or silicide of a transition metal, the gap in r²SCAN can be too wide as well as too narrow."], "caution": "Some of these results are doubtful; see the notes after them.", "values": {"host_band_gap_eV": 1.52, "stable_charges": [1, 0], "further_charges_may_be_stable": true, "transition_levels": [{"charges": "+1/0", "above_valence_band_eV": null, "below_conduction_band_eV": null}]}, "structure": {"origin_choice": 2, "cell": {"a": 6.943, "b": 12.505, "c": 6.136}, "sites": [["Rb", "2a", 0.25, 0.25, 0.0705], ["Rb", "4e", 0.25, 0.0149, 0.6661], ["Au", "2b", 0.25, 0.75, 0.8096], ["Ge", "4e", 0.25, 0.6404, 0.1724], ["Ge", "4f", 0.5543, 0.25, 0.5576]], "relaxed_in": "r²SCAN", "starting_structure": "a measured one from the Crystallography Open Database"}, "ground_state": {"method": "r²SCAN", "program": "our DFT code", "energy_above_hull_meV_per_atom": 0, "magnetic_order": "none"}, "notes_on_the_results": {"notes": ["VASP then ran DD-RSH-CAM on three of the defect's structures and on the perfect cell, with the atoms held. Those are the states that were stable in r²SCAN or might become so, and the hybrid hasn't tested any other charge. The valence-band top is the perfect cell's highest level, moved by r²SCAN's step from its k-point to the true top, and the gap of 1.5 eV is DD-RSH-CAM's by our DFT code. These values leave out spin–orbit coupling, which narrows the ground state's gap by 0.09 eV. DD-RSH-CAM's share of exact exchange falls from 100% at short range to 12% at long range, which is the inverse of the crystal's electronic permittivity, and is half way between at 0.4 Å. Where a band edge is made of d levels whose shell isn't full, DD-RSH-CAM's gap can be far too wide: by 1 to 3 eV in the monoxides from MnO to NiO (Liu et al., 2020, J. Phys.: Condens. Matter 32, 015502). In our tests it is 0.7 eV too wide in TiO₂, whose shell is empty, and in LiCoO₂, whose cobalt has no moment, it is 6.5 eV where HSE06 gives 4.2.", "As the Fermi level rises through the gap, the defect's charge goes from +1 to 0. (+1/0) isn't settled: at a charge of 0, the search for a trapped electron found only one that has at most a quarter of its orbital on any one atom, and whose depth this method can't give. It isn't known whether the defect can turn negative.", "Counting from the valence-band top, the study from r²SCAN's energies, in HSE06's gap of 1.3 eV, has (+1/0) not settled.", "At a charge of +1, it has 3 Ge at 2.70 to 2.84 Å and 1 Au at 2.78 Å, where Ge had 3 Ge at 2.54 to 2.72 Å and 1 Au at 2.63 Å.", "At a charge of −1 the extra electrons spread widely from each of the search's usual starting structures that settled in PBEsol, whose conduction band lies too low. So four distorted starting structures were relaxed again at a k-point where that band lies 0.08 eV higher. The lowest structure that kept those electrons localised wasn't the best at that charge back at the usual k-point. A DX centre isn't ruled out.", "These further numbers aren't settled. By DD-RSH-CAM's own states, at +1, 0 and −1, (+1/0) lies 0.01 eV inside the conduction band. The energy of an electron in a wide orbital depends on the cell. At its one k-point, the perfect crystal's lowest empty level lies 0.46 eV above the conduction-band bottom, and the electron gains up to 0.18 eV by exchange with itself."]}, "run_times": {"this_property": ["Our DFT code, r²SCAN DFPT permittivity and Born charges with their ground state (16 atoms, 48 k-points, 168-point k-mesh for the density and further k-points of its own for the field's response): 2.6 min on 16 vCPUs (AMD EPYC).", "Our DFT code, RPA@r²SCAN dielectric matrix at one q-point with its ground state (16 atoms, 2 k-points, 2,222 empty bands, 100 eV screening cutoff): 2.5 min on 16 vCPUs (AMD EPYC).", "Our DFT code, DD-RSH-CAM single point (16 atoms, 32 k-points): 1.9 min on 32 vCPUs (AMD EPYC).", "Our DFT code, DD-RSH-CAM's screened stand-in single point with band energies (16 atoms, 32 k-points, bands at 5 k-points): 3.8 min on 32 vCPUs (AMD EPYC).", "Our DFT code, r²SCAN single point (16 atoms, 18 k-points): 15 s on 4 vCPUs (AMD EPYC).", "Our DFT code, HSE06 single point with band energies (16 atoms, 32 k-points, bands at 5 k-points): 3.3 min on 32 vCPUs (AMD EPYC).", "Our DFT code, r²SCAN single point with band energies (16 atoms, 75 k-points, bands at 4 k-points): 29 s on 4 vCPUs (AMD EPYC).", "Our DFT code, r²SCAN DFPT Γ-point phonons, permittivity and Born charges with their ground state (16 atoms, 48 k-points, 168-point k-mesh for the density and further k-points of its own for the field's response): 4.0 min on 16 vCPUs (AMD EPYC).", "pydefect, finite-size charge corrections, 22 runs: 2 to 3 s each on 4 vCPUs, summing to 51 s.", "Its runs, timed or not, include those on the perfect crystal, and the semilocal search for the defect's structures."]}}